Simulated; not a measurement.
{"formula": "YTa3O9", "space_group": "P1", "property": "refractive index and optical absorption", "method": {"name": "r²SCAN by independent particles, moved to HSE06's gap, without excitons, local fields, phonons or spin–orbit coupling", "program": "dft", "known_error": "In our tests on 54 crystals with direct gaps over 1.2 eV, it missed the refractive index measured below the gap by 3% on average, while Abbe numbers were about a quarter too high, and absorption near the edge was often only half the measured."}, "notes": ["The onsets share the error of HSE06's gap. In our tests on 35 oxides of early transition metals to which it gave over 4 eV, HSE06's gap was always wider than the measured one, mostly an edge of absorption, by 1.0 eV on average.", "The remaining notes are on the crystal's structure and ground state.", "In a wide-gap oxide of Ti, V, Nb, Ta, Mo or W, the gap in r²SCAN is typically 0 to 15% below the measured edge of absorption, by our tests."], "caution": "Some of these results are doubtful; see the notes after them.", "structure": {"cell": {"a": 5.415, "b": 8.718, "c": 8.772, "alpha": 66.35, "beta": 72.02, "gamma": 72.33}, "sites": [["Y", "1a", 0, 0, 0], ["Y", "1a", 0.3315, 0.3256, 0.0008], ["Ta", "1a", 0.0809, 0.6015, 0.2539], ["Ta", "1a", 0.2448, 0.77, 0.7521], ["Ta", "1a", 0.4, 0.9308, 0.2701], ["Ta", "1a", 0.5833, 0.1103, 0.737], ["Ta", "1a", 0.7252, 0.2799, 0.2524], ["Ta", "1a", 0.8971, 0.452, 0.741], ["O", "1a", 0.011, 0.5223, 0.5004], ["O", "1a", 0.0637, 0.1196, 0.1872], ["O", "1a", 0.1182, 0.5656, 0.7926], ["O", "1a", 0.1219, 0.7132, 0.0014], ["O", "1a", 0.1896, 0.2438, 0.8113], ["O", "1a", 0.2336, 0.8036, 0.2113], ["O", "1a", 0.2676, 0.8567, 0.5075], ["O", "1a", 0.3841, 0.9445, 0.7834], ["O", "1a", 0.4327, 0.4721, 0.2425], ["O", "1a", 0.4975, 0.1366, 0.2618], ["O", "1a", 0.5501, 0.0528, 0.0021], ["O", "1a", 0.5971, 0.6412, 0.7435], ["O", "1a", 0.6628, 0.1905, 0.4962], ["O", "1a", 0.6677, 0.3165, 0.741], ["O", "1a", 0.7405, 0.3536, 0.999], ["O", "1a", 0.7431, 0.7902, 0.2576], ["O", "1a", 0.9167, 0.9646, 0.7592], ["O", "1a", 0.9763, 0.425, 0.2169]], "relaxed_in": "r²SCAN", "starting_structure": "a calculated one from the Alexandria database"}, "values": {"refractive_index_at_long_wavelengths": 2.07, "electronic_permittivity": 4.28, "refractive_index_at_589_nm": 2.12, "refractive_index_at_589_nm_by_polarisation": {"at 32° from b": 2.11, "at 22° from a": 2.12, "at 38° from c": 2.13}, "birefringence_at_long_wavelengths": 0.015, "birefringence_at_589_nm": 0.017, "abbe_number": 29, "onset_of_direct_absorption_at_1_per_μm_eV": 4.77, "onset_above_band_gap_eV": 0.24, "onset_of_direct_absorption_at_10_per_μm_eV": 5.08, "direct_absorption_at_589_nm_per_μm": 0, "efficiency_of_an_ideal_solar_cell_0.5_μm_thick_by_direct_absorption_percent": 0.0}, "ground_state": {"method": "r²SCAN", "program": "dft", "energy_above_hull_meV_per_atom": 46, "magnetic_order": "none"}, "notes_on_the_results": {"notes": ["Every transition is moved up by 1.04 eV, which makes the least direct gap 4.54 eV, as in HSE06. That is also its band gap.", "The transition across r²SCAN's least direct gap, at Γ, is weak: its Kane energy 2|p|²/m is 0.07 eV, as a mean over polarisations. The first transition at that point whose mean Kane energy is 1 eV or more lies 0.61 eV higher.", "Some polarisation reaches 1 per μm at 4.65 eV, and at 4.82 eV all of them do, a spread of 0.17 eV. The first polarisation lies at 33° from b and the last at 45° from b, 77° apart.", "Up to 12 eV, the mean ε₂, smoothed, has peaks of 6.2 at 7.2 eV and 4.1 at 10.5 eV.", "Spin–orbit coupling, which is left out, narrows the least direct gap by 0.07 eV, and may move the onsets by as much.", "The remaining notes are on the crystal's structure and ground state.", "Another structure of this formula, one from the Materials Project in space group P2_1/m, lies 45 meV per atom below the crystal."]}, "run_times": {"this_property": ["HSE06 single point with band energies (26 atoms, 18 k-points, bands at 8 k-points): 71 s on 16 vCPUs (AMD EPYC).", "r²SCAN single point with independent-particle optics, 2 runs (26 atoms, 60 k-points): 38 s (1 k-point for the optics, 81 empty bands) and 8.2 min (117 empty bands) on 16 vCPUs (AMD EPYC).", "Together these used 2.7 vCPU-hours."]}}